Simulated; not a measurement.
{"property": "capture of carriers at a defect's level", "host": "wurtzite ZnO", "formula": "ZnO", "space_group": "P6_3mc", "defect": "As on a site of O", "symbol": "As_O", "level": "(+1/0)", "series": ["Capture at the levels of As_O in wurtzite ZnO", "Capture at the (+1/0) level of As_O in wurtzite ZnO, alone and with a neighbouring defect", "Capture at the (+1/0) level of defects on a site of O in wurtzite ZnO", "Capture at the (+1/0) level of As on an anion's site, in several hosts"], "method": "Every value is calculated by DFT, and not measured, in our plane-wave PAW DFT code. Each is under its method's name: the screened hybrid HSE06; DD-r²SCAN, which is r²SCAN with a share of 1/ε∞ = 0.229 of unscreened exact exchange; the middle-range hybrid HISS; or plain r²SCAN, whose gap is too narrow. The cell has 140 sites, on r²SCAN's lattice, with one mean-value k-point and smooth cutoffs centred on 510 eV (HSE06 and HISS) and 540 eV (DD-r²SCAN and r²SCAN). Each charge's start came from a search of many sites, shapes and spins in r²SCAN and HSE06. HSE06 relaxed those starts. To find two states that a downhill path joins, one charge's structure is then given the other charge and relaxed. Each method relaxed both states at those spins, and followed each along the line through the minima, with closed shells kept unpolarised. Lower electronic states were searched for at both minima's structures, and not at the other points. The points take a looser SCF tolerance than the default, which moved a test's energy by under 0.2 meV. Where the carrier leaves its orbital on the defect, the difference of the two curves is extended as a straight line. Levels have Kumagai and Oba's correction (Phys. Rev. B 89, 195205), and count from that method's own band edges. The ions beyond the cell are added, as a second vibration that a point charge displaces, to the relaxation energies, Huang–Rhys factors, light, barriers and cross-sections. Cross-sections follow Alkauskas, Yan and Van de Walle (Phys. Rev. B 90, 075202), on each method's anharmonic curves. All take HSE06's electron–phonon coupling with the bands within 26 meV of the edge, uncorrected for the cell's charge, and a point charge's Sommerfeld factor at HSE06's harmonic mean mass. That analysis is by our own code. There is no spin–orbit coupling, dispersion term, vibrational entropy or narrowing of the gap by vibrations.", "lab_check": {"result": "This kind missed most of the marks that were set before it was compared with measurements. Only its levels passed. The figures are HSE06's, mostly for Si, Ge and GaN, and no gate oxide or silicon nitride was checked.", "levels": "Passed in HSE06 and DD-r²SCAN, and missed in the other two. 55 of 57 were found, and missed by 0.13 eV on average (10% of the gap), and by up to 0.67. DD-r²SCAN's missed by 0.13, HISS's by 0.18 and r²SCAN's by 0.28. Differences within a host missed by 0.14 eV, which is 90% of their mean size, though those over 0.2 eV had the right sign in 93% of pairs. The only three in oxides (Ga₂O₃ and ZnO) were all about 0.4 eV too shallow (34 to 71% of their depth). HSE06's gaps of GaN and AlN are 8% too narrow, and the other hybrids' 5 to 16% too wide. Oxides' gaps may be further off.", "relaxation_energies": "Missed. 20 were too large by 0.17 eV on average (53% of the measured mean), as an offset and not a factor, and the other hybrids' were larger still. In GaN about 0.07 eV of that comes from how the measured ones are defined. Changes within a host were good to 28%, and those over 0.1 eV had the right sign in 96% of pairs. Ten phonon energies were 37% too low, largely as they leave out the ions beyond the cell.", "light": "Missed. All 16 energies were too low, by 0.45 eV on average (17%; DD-r²SCAN's missed by 12% and HISS's by 11%) and by up to 1.3 in ZnO, though changes over 0.2 eV within a host all had the right sign. Ten widths in GaN were within 11% on average, but their order was unreliable.", "cross_sections": "Missed badly. 30 of 44 got a value. The 16 that release under three times their relaxation energy were off by a median factor of 10, and by up to 10⁵. The other 14 were off by a median factor of about 6,000, and by up to 10¹⁰ or more, nearly all too low, as were all 7 at attractive centres.", "barriers": "Missed. The cross-sections' own had a value for only 11, which missed by 0.02 eV on average, or as much as their size. Of the 16 classical barriers on the curves, 8 were under 0.1 eV, and the rest were 0.12 to 2.3 eV. So a high barrier or a small cross-section here doesn't show that the real capture is slow."}, "known_error": "A random sample, of 69 levels of 25 defects, was repeated in HSE06 in a cell about twice as large, at one k-point. In gaps over 2 eV the levels moved by 0.3% of the gap on average, the relaxation energies by 1.5% of their mean and the barriers by 5% of theirs. In narrower gaps those were 1.3%, 7% and 27%, the last mostly in a few cases. Cross-sections typically moved under twofold, but at worst by over 10⁵ (in Ge). By the later, fuller set of those repeats, about one in nine distances between the minima, and one in seven Huang–Rhys factors, moved by 10% or more. Searching 26 crossings in all coordinates changed their barriers by about 20% of their mean, and lowered 5 by over 0.1 eV. In a small cell, VASP's HSE06 repeated 172 sums of the two relaxation energies to 0.3% of their mean in the wider gaps, and to 0.5% in the narrower. In one more it ended in another electronic state, and was 55% higher. A barrier that rests on an extended curve is rough. Searching 47 defects again, with three times the random moves, found a state that was over 0.1 eV lower at 5 of their 154 stable charges (3%), all in oxides.", "definitions": "Q is the mass-weighted distance along the straight line from the higher charge's minimum (x = 0) to the lower's (x = 1). A charge's relaxation energy is its energy at the other's structure above its own minimum. Its phonon energy is from the cell's curvature along Q about that minimum, and its Huang–Rhys factor counts the phonons in its relaxation. A barrier on the curves is the least classical energy at which the two states meet, with the carrier at its band's edge. Tunnelling or a crossing off the line can make a real activation energy far lower, and a repulsive centre's field adds to it. Marcus's is (released − λ)²/4λ, for the mean relaxation energy λ, where the two are within twofold. A capture is inverted if it releases more than the final charge's relaxation energy. Light's energies are vertical ones, between the level and that band's edge. They're given where they lie in the gap and both charges keep the carrier on the defect, and don't show that it glows. A width is at half height, for a Gaussian. It takes one vibration along the line for all those in the cell, and so is narrower than they would give wherever soft and stiff ones both take part. A cross-section is for direct capture by many phonons alone, into one final structure, and is the coefficient over √(3kT/m), with the density-of-states mass. It leaves out capture through excited or hydrogen-like states, other vibrations, Auger capture and light, so a real one can be far larger. The carrier is taken to be in its band, though many oxides trap holes by themselves. A host's atom between the sites, with an empty site beside it, has sometimes just swung aside by about 1 Å, with its bonds whole. A small v is a vacancy.", "notes_with_values_in_HSE06_unless_they_name_another_method": ["Some of these results are doubtful; see the notes after them."], "band_gap_eV": {"HSE06": 2.54, "DD-r²SCAN": 3.35, "HISS": 3.46, "r²SCAN": 1.26}, "level_above_valence_band_eV": {"HSE06": 1.35, "DD-r²SCAN": 1.76, "HISS": 1.82, "r²SCAN": 0.52}, "distance_between_the_minima_u½Å": {"HSE06": 2.8, "DD-r²SCAN": 2.79, "HISS": 2.67, "r²SCAN": 2.43}, "longest_move_of_an_atom_Å": {"HSE06": 0.21, "DD-r²SCAN": 0.22, "HISS": 0.22, "r²SCAN": 0.13}, "part_of_each_relaxation_energy_from_ions_beyond_the_cell_eV": 0.21, "states": [{"charge": 1, "net_spin_μB": 2, "structure_in_HSE06": "One As lies on a 4-fold site of O, with 4 Zn at 2.37 to 2.51 Å.", "relaxation_energy_eV": {"HSE06": 0.64, "DD-r²SCAN": 0.68, "HISS": 0.74, "r²SCAN": 0.48}, "phonon_energy_meV": {"HSE06": 21, "DD-r²SCAN": 22, "HISS": 24, "r²SCAN": 20}, "Huang_Rhys_factor": {"HSE06": 24.0, "DD-r²SCAN": 25.0, "HISS": 25.0, "r²SCAN": 17.0}}, {"charge": 0, "net_spin_μB": 1, "structure_in_HSE06": "One As lies on a 4-fold site of O, with 4 Zn at 2.31 to 2.41 Å.", "relaxation_energy_eV": {"HSE06": 0.67, "DD-r²SCAN": 0.72, "HISS": 0.77, "r²SCAN": 0.53}, "phonon_energy_meV": {"HSE06": 24, "DD-r²SCAN": 26, "HISS": 28, "r²SCAN": 22}, "Huang_Rhys_factor": {"HSE06": 22.0, "DD-r²SCAN": 23.0, "HISS": 23.0, "r²SCAN": 18.0}}], "electron_capture": {"reaction": "As_O(+1) + e⁻ → As_O(0)", "centre": "attractive", "energy_released_eV": {"HSE06": 1.2, "DD-r²SCAN": 1.59, "HISS": 1.64, "r²SCAN": 0.74}, "barrier_rests_on_an_extended_curve_in": "HSE06, DD-r²SCAN, HISS and r²SCAN", "barrier_on_the_curves_eV": {"r²SCAN": 0.02}, "Marcus's_barrier_eV": {"HSE06": 0.11, "DD-r²SCAN": 0.28, "HISS": 0.26, "r²SCAN": 0.03}, "emitted_light_eV": {"HSE06": 0.53, "DD-r²SCAN": 0.87, "HISS": 0.88, "r²SCAN": 0.21}, "its_width_at_0_K_eV": {"HSE06": 0.35, "DD-r²SCAN": 0.36}, "absorbed_light_that_frees_the_carrier_eV": {"HSE06": 1.84, "DD-r²SCAN": 2.27, "HISS": 2.38, "r²SCAN": 1.22}, "doubts_on_the_cross_section": "The coupling is that of one of several orbitals of nearly the same energy, so the carrier's own may differ. An attractive centre often captures much faster through its hydrogen-like states.", "direct_multiphonon_cross_section_at_300_K_cm²": {"HSE06": 1.2e-16, "DD-r²SCAN": 1e-18, "HISS": 6.1e-18, "r²SCAN": 1.1e-15}, "its_range_among_the_hybrids_in_decades": 2.1, "in_HSE06": {"coupling_eV_per_u½Å": 0.0046, "coupling_taken_at": "As_O(0)", "Sommerfeld_factor_at_300_K": 8.9, "coefficient_at_300_K_cm³_per_s": 2.7e-09, "cross_section_cm²": {"150 K": 8.8e-17, "450 K": 1.6e-16}, "its_activation_energy_near_300_K_eV": 0.02}}, "hole_capture": {"reaction": "As_O(0) + h⁺ → As_O(+1)", "centre": "neutral", "energy_released_eV": {"HSE06": 1.35, "DD-r²SCAN": 1.76, "HISS": 1.82, "r²SCAN": 0.52}, "barrier_rests_on_an_extended_curve_in": "HSE06, DD-r²SCAN, HISS and r²SCAN", "barrier_on_the_curves_eV": {"r²SCAN": 0.0}, "Marcus's_barrier_eV": {"HSE06": 0.18, "DD-r²SCAN": 0.41, "HISS": 0.38, "r²SCAN": 0.0}, "emitted_light_eV": {"HSE06": 0.71, "DD-r²SCAN": 1.08, "HISS": 1.08}, "its_width_at_0_K_eV": {"HSE06": 0.35, "HISS": 0.38}, "absorbed_light_that_frees_the_carrier_eV": {"HSE06": 2.02, "DD-r²SCAN": 2.48, "HISS": 2.59, "r²SCAN": 1.05}, "doubts_on_the_cross_section": "The coupling is that of one of several orbitals of nearly the same energy, so the carrier's own may differ. With the coupling at As_O(0) instead, HSE06 gives 1e-18 cm².", "direct_multiphonon_cross_section_at_300_K_cm²": {"HSE06": 3e-17, "DD-r²SCAN": 1.3e-19, "HISS": 1.4e-19, "r²SCAN": 7.2e-15}, "its_range_among_the_hybrids_in_decades": 2.4, "in_HSE06": {"coupling_eV_per_u½Å": 0.017, "coupling_taken_at": "As_O(+1)", "Sommerfeld_factor_at_300_K": 1.0, "coefficient_at_300_K_cm³_per_s": 2.7e-10, "cross_section_cm²": {"150 K": 1.2e-17, "450 K": 7.5e-17}, "its_activation_energy_near_300_K_eV": 0.05}}, "agreement_between_methods": {"the_level_lies": {"in the gap's upper half": "HSE06, DD-r²SCAN and HISS", "in the gap's lower half": "r²SCAN"}, "the_lower_barrier_on_the_curves_is": {"the electron's": "HSE06, DD-r²SCAN and HISS", "neither, within 0.05 eV or both too high": "r²SCAN"}, "the_electron's_capture_is": {"inverted": "HSE06, DD-r²SCAN, HISS and r²SCAN"}, "the_hole's_capture_is": {"inverted": "HSE06, DD-r²SCAN, HISS and r²SCAN"}, "range_of_λ_among_the_hybrids_as_percent_of_its_mean": 14}, "atoms_in_HSE06": {"orbital_that_takes_the_carrier": "By Löwdin's projections at x = 0.5 and one k-point, which can make like atoms differ, it has 61% on As1 (mostly p) and 6% on O1 (mostly p), and 3% on the half of the atoms that is furthest from the defect.", "bonds_and_near_distances_that_change_most_Å_from_+1_to_0": ["Zn4–As1 2.507 → 2.327", "Zn2–As1 2.375 → 2.309", "Zn3–As1 2.469 → 2.411", "Zn4–O3 1.926 → 1.982", "Zn4–O2 1.927 → 1.981", "Zn5–O1 2.008 → 1.958"], "columns": "atom | place at x = 0, in Å from the defect's middle | move to x = 1, in Å | moments at x = 0 and 1, in μB | Bader charges likewise", "nearest_atoms": ["As1 | 0.00 0.00 0.00 | 0.00 0.01 0.02 | 1.04 0.50 | -0.35 -0.69", "Zn1 | 1.88 -1.20 0.80 | -0.05 0.03 0.07 | 0.06 0.05 | 1.15 1.12", "Zn2 | -0.07 2.23 0.80 | 0.05 -0.06 0.04 | 0.07 0.02 | 1.15 1.10", "Zn3 | -1.99 -1.18 0.86 | 0.08 -0.01 0.00 | 0.13 0.12 | 1.19 1.17", "Zn4 | 0.01 0.00 -2.51 | -0.05 -0.02 0.20 | 0.11 0.03 | 1.22 1.13", "O1 | -1.65 -0.97 -2.61 | -0.05 -0.03 -0.09 | 0.06 0.00 | -1.29 -1.30", "O2 | 1.66 -0.98 -2.62 | -0.01 0.00 -0.04 | 0.06 0.02 | -1.29 -1.30", "O3 | 0.00 1.93 -2.63 | 0.00 0.00 -0.04 | 0.05 0.01 | -1.29 -1.30", "O4 | -0.01 1.90 2.73 | 0.00 0.04 0.08 | 0.04 0.00 | -1.29 -1.31", "Zn5 | -1.68 -0.99 -4.61 | 0.02 0.01 -0.04 | 0.01 0.00 | 1.30 1.30", "O5 | 0.00 -0.01 -5.06 | -0.01 0.00 -0.10 | 0.00 0.00 | -1.32 -1.31"]}, "curves_in_HSE06": {"columns": "x | Q in u½Å | the cell's energy in eV above its own minimum, of As_O(+1) | of As_O(0). Brackets mark a point that the curve leaves out, as one charge's electrons are changing their state there or before it, and a dash one that wasn't obtained.", "points": ["-2.47 | -6.92 | 2.683 | –", "-1.88 | -5.26 | 1.434 | –", "-1.24 | -3.46 | 0.602 | –", "-0.58 | -1.64 | 0.134 | (0.989)", "0.00 | 0.00 | 0.000 | 0.461", "0.25 | 0.70 | 0.026 | 0.276", "0.50 | 1.40 | 0.105 | 0.128", "0.75 | 2.10 | 0.240 | 0.033", "1.00 | 2.80 | 0.430 | 0.000", "1.52 | 4.25 | (0.881) | 0.156", "2.01 | 5.62 | – | 0.620", "2.48 | 6.96 | – | 1.419", "2.97 | 8.31 | – | 2.621"]}, "host_crystal": {"primitive_cell_Å": ["3.2354 0.0000 0.0000", "-1.6177 2.8020 0.0000", "0.0000 0.0000 5.2115"], "supercell_matrix": [[2, 4, -1], [1, -3, -1], [-4, -3, -1]], "nearest_image_Å": 12.4, "means_over_directions_in_r²SCAN": {"optical_permittivity": 4.36, "static_permittivity": 9.08, "mean_longitudinal_optical_phonon_meV": 70}, "masses_of_one_band_and_valley_in_HSE06": {"electron": {"density_of_states": 0.25, "harmonic_mean": 0.25}, "hole": {"density_of_states": 1.7, "harmonic_mean": 0.7}}}, "notes_on_the_results": {"notes_with_values_in_HSE06_unless_they_name_another_method": ["In DD-r²SCAN and HISS the carrier changes its orbital on the defect between the minima. The curves keep to one orbital, so barriers beyond that change are less sure."]}, "run_times": ["HSE06 relaxation and search for lower electronic states in our DFT code, 3 runs (140 atoms): 28 to 38 s each on one H100.", "HSE06 in our DFT code: both charges' relaxations, the points of both curves, and the searches for lower electronic states (140 atoms): 243 s on one H100.", "HSE06 relaxation of the perfect supercell, and band edges in the primitive cell, in our DFT code (140 atoms): 13 s on one H200.", "HSE06 electron–phonon couplings with the band edges in our DFT code (140 atoms): 147 s on one H100.", "DD-r²SCAN in our DFT code: both charges' relaxations, the points of both curves, and the searches for lower electronic states (140 atoms): 322 s on one H100.", "DD-r²SCAN relaxation of the perfect supercell, and band edges in the primitive cell, in our DFT code (140 atoms): 17 s on one H200.", "HISS in our DFT code: both charges' relaxations, the points of both curves, and the searches for lower electronic states (140 atoms): 376 s on one H100.", "HISS relaxation of the perfect supercell, and band edges in the primitive cell, in our DFT code (140 atoms): 26 s on one H200.", "r²SCAN in our DFT code: both charges' relaxations, the points of both curves, and the searches for lower electronic states (140 atoms): 1,013 s on 32 vCPUs (AMD EPYC 9755).", "r²SCAN relaxation of the perfect supercell, and band edges in the primitive cell, in our DFT code (140 atoms): 12 s on 32 vCPUs (AMD EPYC)."]}